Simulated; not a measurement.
{"formula": "CsBrO3", "space_group": "R3m", "property": "refractive index and optical absorption", "method": {"name": "r²SCAN by independent particles, moved to HSE06's gap, without excitons, local fields, phonons or spin–orbit coupling", "program": "dft", "known_error": "In our tests on 54 crystals with direct gaps over 1.2 eV, it missed the refractive index measured below the gap by 3% on average, while Abbe numbers were about a quarter too high, and absorption near the edge was often only half the measured."}, "notes": ["Local fields, which are strong in a molecule or a molecular ion, would lower the index most along its bonds, and can halve the birefringence.", "Coordinates of k are in the reciprocal axes of the conventional cell.", "The remaining notes are on the crystal's structure and ground state.", "The gap in r²SCAN is typically 20 to 30% too narrow, by our tests."], "caution": "Some of these results are doubtful; see the notes after them.", "structure": {"cell": {"a": 6.514, "c": 8.23}, "sites": [["Cs", "3a", 0, 0, 0], ["Br", "3a", 0, 0, 0.468], ["O", "9b", 0.1344, 0.8656, 0.3848]], "relaxed_in": "r²SCAN", "starting_structure": "a calculated one from the Materials Project"}, "values": {"refractive_index_at_long_wavelengths": 1.73, "electronic_permittivity": 3.0, "refractive_index_at_589_nm": 1.76, "refractive_index_at_589_nm_by_polarisation": {"across c": 1.82, "along c": 1.62}, "birefringence_at_long_wavelengths": 0.192, "birefringence_at_589_nm": 0.208, "abbe_number": 40, "onset_of_direct_absorption_at_1_per_μm_eV": 5.63, "onset_above_band_gap_eV": 0.0, "onset_of_direct_absorption_at_10_per_μm_eV": 5.87, "direct_absorption_at_589_nm_per_μm": 0, "efficiency_of_an_ideal_solar_cell_0.5_μm_thick_by_direct_absorption_percent": 0.0}, "measured": ["The measured refractive index is 1.601, for light polarised along c, on a powder (Swanson et al., NBS Circular 539, 1959).", "The measured refractive index is 1.684, for light polarised in the basal plane, on a powder (Swanson et al., NBS Circular 539, 1959).", "An index that is measured with visible or near-infrared light lies above its long-wavelength limit, and the more so the nearer the light is to the gap.", "Measured: refractive index 1.608 (hexagonal, at 589 nm, in the basal plane).", "Measured: refractive index 1.601 (hexagonal, at 589 nm, along c)."], "ground_state": {"method": "r²SCAN", "program": "dft", "energy_above_hull_meV_per_atom": 135, "magnetic_order": "none"}, "notes_on_the_results": {"notes": ["Every transition is moved up by 1.04 eV, which makes the least direct gap 5.63 eV, as in HSE06. That is also its band gap.", "The transition across r²SCAN's least direct gap, at the zone-boundary point k = (0, 0, 1.5), is allowed: its Kane energy 2|p|²/m is 2.56 eV, as a mean over polarisations (3.8 across c and 0.00 along c). That is summed over the 2 transitions within about 0.03 eV of the lowest.", "Some polarisation reaches 1 per μm at 5.63 eV, and at 5.86 eV all of them do, a spread of 0.23 eV. By axis, it is first reached at 5.63 eV across c and 5.86 eV along c.", "Up to 13 eV, the mean ε₂, smoothed, has peaks of 3.1 at 6.6 eV, 3.1 at 8.2 eV and 3.8 at 11.7 eV.", "Spin–orbit coupling, which is left out, narrows the band gap by 0.08 eV, and may move the onsets by as much.", "The onsets share the error of HSE06's gap. In our tests on crystals other than halides to which it gave 4 to 6 eV, HSE06 missed 14 measured band gaps by 0.4 eV on average, nearly always too narrow, and 28 edges of absorption by as much, either way."]}, "run_times": {"this_property": ["HSE06 single point with band energies (5 atoms, 54 k-points, bands at 2 k-points): 9 s on 16 vCPUs (AMD EPYC).", "r²SCAN single point with independent-particle optics, 2 runs (5 atoms, 196 k-points): 7 s (1 k-point for the optics, 13 empty bands) and 62 s (21 empty bands) on 4 vCPUs (AMD EPYC).", "Together these used 7.0 vCPU-minutes."]}}